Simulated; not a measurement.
{"formula": "Mn", "space_group": "Im-3m", "property": "altermagnetism and spin splitting", "method": {"name": "r²SCAN", "program": "dft", "known_error": "Its classing of a given order agreed with a second analysis for all 137 antiferromagnets in our tests, so it is as sure as the calculated order and structure."}, "notes": ["These values belong to the calculated collinear order, which may well not be the real one, and another order would have others.", "In the calculated order, spins are opposed in all of the Mn–Mn pairs at 2.69 Å and in none at 3.09 Å. The real crystal's pattern can be another.", "The remaining notes are on the crystal's structure and ground state.", "r²SCAN can give a metal moments that are too large, or that the real one lacks, and can choose the wrong order.", "r²SCAN's large moments on Mn made several metals' volumes over 5% too large in our tests."], "values": {"is_altermagnet": false, "largest_spin_moment_within_a_sphere_μB": 3.84, "best_other_order_less_best_altermagnet_meV_per_magnetic_atom": -87}, "measured": ["Measured on Mn (I-43m): ordered moment 0.2 μB (for Mn).", "Measured on Mn (γ): ordered moment 2.4 μB (for Mn, antiferromagnetic).", "Measured on Mn (α (A12), I-43m): ordered moment 0.5 μB (for Mn, 24g2 site)."], "structure": {"cell": {"a": 3.102}, "sites": [["Mn", "2a", 0, 0, 0]], "relaxed_in": "r²SCAN", "starting_structure": "a calculated one from the Open Quantum Materials Database"}, "ground_state": {"method": "r²SCAN", "program": "dft", "energy_above_hull_meV_per_atom": 0, "magnetic_order": "antiferromagnetic"}, "notes_on_the_results": {"notes": ["It isn't an altermagnet, since a translation takes one spin's atoms to the other's, which makes the two spins' bands the same at every k-point. Of the orders that were searched, the best altermagnet lies 87 meV per Mn higher. That compares the best order of each sort on the structure and k-points of the search's rougher runs, and so leaves out what each gains by relaxing.", "The remaining notes are on the crystal's structure and ground state.", "The crystal's relaxation began in space group P6_3/mmc with 4 atoms in the primitive cell, and didn't keep that symmetry, though it ended within 0.03 Å of some that it had lacked."]}}